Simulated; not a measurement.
{"formula": "Mg2AuZn6", "space_group": "C2/m", "property": "orbital make-up of the electronic states", "method": {"name": "r²SCAN, with Löwdin's projections of the states", "program": "our DFT code", "known_error": "In our tests on 61 crystals, our DFT code and VASP agreed within 0.05 eV on a centre and 1 point on a share nine times in ten, but another choice of orbitals often changes a share by 10 to 60% of itself, and typically moves a centre by 0.1 eV, or by 0.3 for an early metal's d and 0.7 for a metal's p."}, "notes": ["Our DFT code projects the states on free atoms' orbitals, made orthogonal by Löwdin's method, and our own script averages over energy, so counts and shares are approximate.", "A shell's centre is the mean energy of the middle 80% of its filled states, over all its element's atoms, and its marks are the means around their 10% and 90% points. Its count includes its share of the bonds, so a formally empty shell has one too.", "In our tests against measurement (in arXiv:1505.05245 and arXiv:2007.11150), r²SCAN put the d states of Zn and Cd 1.6 to 3.2 eV too high.", "Energies are from the Fermi level, and states are counted down to −12 eV, or −17 for Zn 3d. A shell may have gaps between its marks, so its centre is a mean and needn't be a level. Weight in a distant band can pull a mark far out, and the centre too.", "Densities of states are of both spins, and are converged to about 5%, except beside narrow peaks and in dips. Those at the Fermi level are averaged over about 0.1 eV, so beside a steep edge they take in its tail.", "These states are calculated without spin–orbit coupling, which would split Au 5d."], "caution": "Some of these results are doubtful; see the notes after them.", "values": {"filled_shells": {"Au 5d": {"electrons_per_atom": 9.8, "centre_eV": -5.36, "lower_mark_eV": -6.6, "upper_mark_eV": -4.4}, "Zn 3d": {"electrons_per_atom": 10.0, "centre_eV": -7.82, "lower_mark_eV": -8.4, "upper_mark_eV": -7.3}}, "states_at_the_fermi_level_per_eV_per_atom": 0.22, "mean_states_per_eV_per_atom_in_ranges_from_the_fermi_level": {"−1.5 to 0 eV": 0.28, "−0.3 to 0 eV": 0.25, "0 to 0.3 eV": 0.21, "0 to 1.5 eV": 0.23}, "shares_at_the_fermi_level_percent": {"Au 5d": 2, "Zn 3d": 1, "the rest": 97}, "states_at_the_fermi_level_per_eV_per_atom_of_its_element": {"Au 5d": 0.033, "Zn 3d": 0.005}}, "structure": {"cell": {"a": 8.209, "b": 5.108, "c": 7.04, "beta": 99.17}, "sites": [["Mg", "4i", 0.3237, 0, 0.9214], ["Au", "2a", 0, 0, 0], ["Zn", "4i", 0.2455, 0, 0.4816], ["Zn", "8j", 0.0384, 0.2541, 0.6898]], "relaxed_in": "r²SCAN", "starting_structure": "a calculated one from the Alexandria database"}, "ground_state": {"method": "r²SCAN", "program": "our DFT code", "energy_above_hull_meV_per_atom": 30, "magnetic_order": "none"}, "notes_on_the_results": {"notes": ["Within 1.5 eV of the Fermi level the density of states, per eV and atom and averaged over about 0.1 eV, is highest (0.31) at −1.15 eV. Within 1.5 eV of the Fermi level it is lowest (0.20) at +0.25 eV.", "The rest of the states lies in shells that aren't named, such as most elements' outer s, or in no orbital, as between the atoms. At the Fermi level it is so large that the named shells are a poor description. Most metals' empty p shells aren't projected on, so their neighbours' counts and shares take in part of that weight.", "The remaining notes are on the crystal's structure and ground state.", "The crystal's relaxation moved far from the starting structure."]}, "run_times": {"this_property": ["Our DFT code, r²SCAN single point with density of states (9 atoms, 320 k-points, 2,250-point k-mesh for the density of states): 27 s on 16 vCPUs (AMD EPYC)."]}}